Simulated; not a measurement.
{"formula": "AgAlSiS4", "space_group": "I-4", "property": "dielectric response", "method": {"name": "r²SCAN perturbation theory, at 0 K", "program": "dft", "known_error": "In our tests against measurements, in r²SCAN, electronic permittivities under 5, in transition metals' compounds, were typically 10% off (4 crystals), and static ones under 20 were 4% off (85, mostly measured at room temperature)."}, "notes": ["The indices and the reflectance, at normal incidence, hold well below the gap and above the vibrations, and the polarisability is by Clausius and Mossotti's relation. A single permittivity is a mean over directions, and the single index and the reflectance follow from the mean electronic permittivity. The principal indices are listed lowest first, and the birefringence is their spread.", "Tensors have x along a and y in the plane of a and b, and a Born tensor is that of the atom at its site's listed position, with a row for each direction of the field.", "The listed frequencies are harmonic, at Γ and transverse, with each degenerate set given once. Stability away from Γ wasn't calculated.", "The static permittivity is for a cell that keeps its shape, so it leaves out any part from a piezoelectric strain.", "The remaining notes are on the crystal's structure and ground state.", "r²SCAN puts Cu's and Ag's filled d levels too high, so such a compound's gap is typically 0.6 to 1.1 eV too narrow, and can close."], "caution": "Some of these results are doubtful; see the notes after them.", "structure": {"cell": {"a": 5.732, "c": 9.427}, "sites": [["Ag", "2a", 0, 0, 0], ["Al", "2b", 0, 0, 0.5], ["Si", "2c", 0, 0.5, 0.25], ["S", "8g", 0.2057, 0.2527, 0.364]], "relaxed_in": "r²SCAN", "starting_structure": "a calculated one from the Alexandria database"}, "values": {"static_permittivity": 7.35, "electronic_permittivity": 4.95, "ionic_permittivity": 2.41, "refractive_index": 2.22, "principal_refractive_indices": [2.214, 2.229, 2.229], "birefringence": 0.015, "reflectance_below_the_gap": 0.144, "electronic_polarisability_Å3_per_formula_unit": 21.0, "static_permittivity_tensor": [[7.33, 0, 0], [0, 7.33, 0], [0, 0, 7.41]], "electronic_permittivity_tensor": [[4.97, 0, 0], [0, 4.97, 0], [0, 0, 4.9]], "born_charges_e": [{"site": "Ag", "mean": 0.99, "tensor": [[1.05, 0.03, 0], [-0.03, 1.05, 0], [0, 0, 0.87]]}, {"site": "Al", "mean": 2.74, "tensor": [[2.8, -0.62, 0], [0.62, 2.8, 0], [0, 0, 2.62]]}, {"site": "Si", "mean": 2.94, "tensor": [[2.84, 0.19, 0], [-0.19, 2.84, 0], [0, 0, 3.14]]}, {"site": "S", "mean": -1.67, "tensor": [[-1.38, 0.08, -0.14], [-0.12, -1.96, 0.79], [-0.24, 0.8, -1.66]]}], "infrared_active_frequencies_cm-1": [65, 79, 166, 217, 248, 266, 429, 434, 467, 524], "permittivity_that_each_adds": [0.46, 0.02, 0.1, 0.33, 0.11, 0.05, 0.14, 0.56, 0.3, 0.34], "other_optical_frequencies_cm-1": [200, 296, 409], "highest_polar_longitudinal_frequency_cm-1": 560}, "ground_state": {"method": "r²SCAN", "program": "dft", "energy_above_hull_meV_per_atom": 7, "magnetic_order": "none"}, "notes_on_the_results": {"notes": ["The k-mesh may be coarse for the vibrations. It wasn't refined further, since a small error in their forces would change the static permittivity by under 4%.", "Of the 2.41 that the ions add to the mean permittivity, 0.56 comes from the vibration at 434 cm⁻¹ (kinetic energy 55% Al and 45% S), 0.46 from that at 65 cm⁻¹ (45% Ag and 44% S) and 0.34 from that at 524 cm⁻¹ (63% Si and 36% S). The polar vibrations' mean frequency, weighted by what each adds and taken over inverse squares, is 136 cm⁻¹.", "The lowest optical vibration's kinetic energy is 45% Ag and 44% S, and the highest one's 63% Si and 36% S."]}, "run_times": {"this_property": ["r²SCAN DFPT Γ-point phonons, permittivity and Born charges with their ground state (7 atoms, 4×4×4 k-mesh, further k-points of its own for the field's response): 19 s on 16 vCPUs (AMD EPYC)."]}}